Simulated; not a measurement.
{"formula": "La4Rh3Ga16", "space_group": "P4/mmm", "property": "optical response and colour of a metal", "method": {"name": "r²SCAN", "program": "dft", "known_error": "In our tests on 21 metals, its reflectance near 633 nm missed the measured one by 4 percentage points in the median, but by 19 to 28 in copper, TiN and AuAl₂, and in an earlier test by 38 in VN."}, "notes": ["The spectrum is that of independent particles, without local fields or spin–orbit coupling. The free electrons' damping isn't calculated, but taken as 0.1 eV. The transitions between bands are smeared by 0.1 eV, and their lifetimes, which would smooth peaks and dips, are left out.", "A reflectance is a flat surface's at normal incidence, and the colour is that of its mirror reflection in daylight. They and ε are means over polarisations. The film is free-standing and has that mean ε, and the sunlight is AM1.5G. The sphere is far smaller than the wavelength, and a value for a range is a mean over photon energy.", "r²SCAN misplaces the f levels of La, so the transitions from or to them are unreliable.", "The lowest plasmon is taken as the first energy at which ε₁ rises through zero with an ε₂ under 2, or under 5 if that zero is sharp. The strongest peak of energy loss can lie far higher. Over 8 eV ε₁ often grazes zero, so the plasmon can be many eV wide, and another zero could have counted. Its energy hasn't been tested against measurement."], "structure": {"cell": {"a": 6.249, "c": 11.481}, "sites": [["La", "4i", 0, 0.5, 0.1958], ["Rh", "1a", 0, 0, 0], ["Rh", "2e", 0, 0.5, 0.5], ["Ga", "2g", 0, 0, 0.2258], ["Ga", "2h", 0.5, 0.5, 0.1887], ["Ga", "4j", 0.2884, 0.2884, 0], ["Ga", "8r", 0.2458, 0.2458, 0.3862]], "relaxed_in": "r²SCAN", "starting_structure": "a calculated one from the Alexandria database"}, "values": {"unscreened_plasma_energy_of_free_electrons_eV": 2.72, "least_unscreened_plasma_energy_over_polarisations_eV": 1.89, "polarisation_of_plasmon_and_onset": "across c", "lowest_plasmon_eV": 13.86, "interband_onset_eV": null, "reflectance_percent": {"450 nm": 57, "550 nm": 61, "633 nm": 59, "650 nm": 59}, "permittivity_at_633_nm": {"ε1": -0.15, "ε2": 27}, "interband_ε2": {"0.5 eV": 32, "0.75 eV": 31, "1 eV": 35, "1.25 eV": 40, "1.5 eV": 42, "2 eV": 27, "3 eV": 15, "5 eV": 9.2}, "plasmonic_quality_−ε1/ε2_at_633_nm": 0.01, "colour_CIELAB": {"L*": 82, "a*": -1, "b*": 2, "C*": 2}, "sunlight_absorbed_by_an_opaque_piece_percent": 40, "daylight_through_a_10_nm_film_percent": 17, "width_of_hyperbolic_range_eV": 0.0, "absorption_of_a_small_sphere_in_water_um2_per_um3": {"400 to 700 nm": 13, "700 to 1350 nm": 3.1}, "mean_interband_ε2_from_800_to_2500_nm": 36}, "ground_state": {"method": "r²SCAN", "program": "dft", "energy_above_hull_meV_per_atom": 30, "magnetic_order": "none"}, "notes_on_the_results": {"notes": ["The free electrons' plasma energy is 2.72 eV (3.0 across c and 1.9 along c). The plasmon is given for light polarised across c, where the crystal conducts best. That polarisation's ε₁ first rises through zero at 0.52 eV, but with an ε₂ of 32 that is too damped to count as a plasmon. The lowest zero that is sharp, or has little loss, is the plasmon at 13.86 eV.", "Up to 8 eV, the mean ε₂ of the transitions between bands has a local peak of 44 at 1.4 eV. For light polarised across c, the ε₂ of the transitions between bands is already over 1 at 0.3 eV, the lowest energy that is looked at, so no onset is given. A clear window, in which it stays under 1 just above the plasmon, is looked for only where the plasmon lies under 5 eV.", "At 633 nm, by axis, ε is −2.7 + 27i across c and 5.0 + 26i along c. Depending on the polarisation, it reflects 60% across c and 55% along c, a contrast of 5 points.", "The absorption of a small sphere of it in water has no strong, clear peak between 0.5 and 5 eV, but rises to 56 μm² per μm³ by 5 eV. The sphere's plasmon needs ε₁ near −3.5 and a small ε₂.", "From 1.83 eV to 2.24 eV, ε₁ is negative for one polarisation and positive for another, and that is the widest of several such stretches. But to count as hyperbolic it has to be larger in size than ε₂ in both, and no such range is 0.05 eV wide. Within that stretch it comes nearest at 2.13 eV, where ε is −3.8 + 26i across c and 4.5 + 32i along c."]}, "run_times": {"this_property": ["r²SCAN single point with independent-particle optics (23 atoms, 128 k-points, 345 bands, k·p interpolation between the k-points): 8.4 min on 4 vCPUs (Intel Xeon)."]}}